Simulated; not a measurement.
{"fragment": "N2H4", "formula": "H4N2", "covered_by": "(Cp)*, 3 in the cell, or 1.7 a nm²", "abbreviations": {"Cp": "cyclopentadienyl, C5H5"}, "face": "Rh(211)", "about": "Part of a network of reactions for the thermal atomic layer deposition of Rh on itself. The slab was cut from the crystal at rev-vdW-DF2's lattice (a = 3.811 Å), and is 8.4 Å thick, with its lowest 50% of atoms held. It has (111) terraces three atoms wide, between (100) steps. In rev-vdW-DF2's tests of this slab with Cl, CO and an adatom, a finer k-mesh than the energies' moved an energy of adsorption by up to 0.02 eV (1.3%), a wider cell (where the site was the same) by 0.006 eV (0.4%), and more held layers by 0.03 eV (1.7%), where the percentages are of those energies' mean size. The clean slab has no moment in rev-vdW-DF2, but r²SCAN+rVV10 has a magnetic state that is 2 meV an atom lower, which isn't used.", "method": "Plane-wave PAW DFT in our DFT code. rev-vdW-DF2 made the structures and vibrations, from starts that learned potentials proposed, and r²SCAN+rVV10, optB88-vdW and RPBE are single points on those structures. optB88-vdW is close kin to rev-vdW-DF2, so their agreement shows little. RPBE has no dispersion, so it binds large fragments too weakly, to the slab and to each other. A star marks what is adsorbed. Energies are electronic, with no zero-point energy unless they say so. PET-MAD ran with D3 dispersion. The slab is Rh120, with its lowest 60 atoms held, in a cell of 1.78 nm² by 25 Å, with a dipole correction. Its k-mesh is 2×2 shifted for structures and 2×2 shifted for energies, which are extrapolated from a Gaussian smearing of 0.2 eV. Each energy had a search for lower electronic states. rev-vdW-DF2's also tested for a magnet, and the other methods have spin only where it found one. In a bond or a structure the slab's atoms are marked (s) and the layer's (l), and z is from the slab's highest atom under the layer alone. Atoms count as bonded within 1.22 times the sum of their covalent radii plus 0.1 Å, and hollows of different stacking aren't told apart. Wavenumbers are with the slab held still, so by the reduced mass the stretch of a bond to one of its atoms is too low, by up to about half where that atom is much the lighter. The layer is held still too, so the stretch of a heavy atom's bond to one of its light atoms can be several times too low. The layer's copies are spectators, and whatever the equation names is added to them. Every structure has that same count, which stay whole on the slab but are arranged anew, and its energy is taken against the layer alone, as its own search arranged it, which needn't be the lowest way. What is added can squeeze the spectators into the rest of a small cell, which can cost more than on a wide face at this coverage. Only a metal atom that is added, bare or in a complex, may bond to spectators, and not if one of its ligands is their like. Any other bond to one counts as another species, and so as another step. Whether such a layer would form, or last at a process's temperature, isn't tested here.", "the_layer_alone_in_rev-vdW-DF2": {"copies_by_their_bonds": {"C to 1 Rh (×5)": 3}}, "known_errors": ["Against 9 binding energies of H, O and small molecules on Ru, Rh and Ir, derived from measurements, the mean absolute error was 0.33 eV (29% of the mean size) in rev-vdW-DF2, 0.49 (43%) in r²SCAN+rVV10, 0.33 (29%) in optB88-vdW and 0.29 (25%) in RPBE. In rev-vdW-DF2, all of them were too strong. RPBE's error is mostly that of NH₃ and two alkanes, which it binds too weakly or not at all. In rev-vdW-DF2, 7 differences between them of over 0.2 eV (0.61 on average) were 25% off, and 100% had the right sign. So rev-vdW-DF2 missed our pass mark (0.2 eV and 25%, with differences under 50% off and 85% right in sign). Trends between faces are barely tested. No measured case had a halogen, a precursor or a large ligand, or was on Mo or a compound.", "That check is of clean faces. Among spectators only two values were checked, water's binding among O on Ru and CO's barrier to burning among O on Rh (with 0.44 of a layer, against the measured 0.5), and the mean absolute error was 0.18 eV (20% of the mean size) in rev-vdW-DF2, 0.33 (37%) in r²SCAN+rVV10, 0.18 (21%) in optB88-vdW and 0.27 (30%) in RPBE. These are too few for a pass.", "A lower arrangement may exist. A fragment that is no step's reactant has seldom had such a start.", "Of 161 random states and tops on covered faces, a search twice as long from another seed found one lower by over 0.1 eV for 29 (18%), by 1.12 eV at most, and only a higher one for 25. It found one for 1 of the 2 that had none.", "In 14 random cases with no spin in the narrower cells, VASP's r²SCAN+rVV10 gave the saddles' heights over their two ends within 0.008 eV of this program's on average (1.0% of their mean size), and 0.04 eV at worst."], "search": "The learned potential PET-MAD relaxed 66 starts, and then 32 changes to the lowest. Another learned potential relaxed the lowest again. DFT relaxed 4 of the proposed structures.", "reaction": "N2H4(g) → N2H4*", "its_energy_eV": {"covered": {"rev-vdW-DF2": -1.46, "r²SCAN+rVV10": -1.65, "optB88-vdW": -1.45, "RPBE": -0.59, "range": "1.06 eV, 82% of their mean size (0.20 eV without RPBE)", "signs": "agree"}, "clean": {"rev-vdW-DF2": -1.78, "r²SCAN+rVV10": -1.97, "optB88-vdW": -1.76, "RPBE": -0.93}}, "rise_from_the_clean_face_eV": {"rev-vdW-DF2": 0.32, "r²SCAN+rVV10": 0.32, "optB88-vdW": 0.31, "RPBE": 0.34, "range": "0.03 eV, 9% of their mean size (0.01 eV without RPBE)", "signs": "agree"}, "in_rev-vdW-DF2": {"bonded": "N to 1 Rh (×2)", "bonded_on_the_clean_face": "N to 1 Rh (×2)", "bonds_to_the_slab_Å": {"N1–Rh(s)": [2.17], "N4–Rh(s)": [2.17]}, "own_bonds_Å": {"N1–H2": 1.04, "N1–H3": 1.03, "N1–N4": 1.46, "N4–H5": 1.03, "N4–H6": 1.02}, "bader_charge_e": 0.21, "bader_charges_e": {"N1": -0.67, "H2": 0.4, "H3": 0.37, "N4": -0.66, "H5": 0.37, "H6": 0.39}, "work_function_eV": {"the_layer_alone": 4.18, "with_it": 3.58}, "wavenumbers_cm-1": "43 151 161 290 342 493 584 872 1030 1039 1165 1319 1550 1565 3149 3279 3319 3406", "to_the_nearest_spectators_Å": ["H5–H(l) 2.65", "H5–H(l) 2.87", "H3–H(l) 3.72"], "structure_Å": "N1 0.00 0.00 1.70; H2 0.89 0.29 1.25; H3 0.19 -0.52 2.56; N4 -0.77 1.21 1.95; H5 -0.22 1.91 2.46; H6 -1.59 0.95 2.50; Rh(s) -0.92 -0.93 -0.02; Rh(s) -1.48 1.75 -0.03; H(l) 1.66 3.66 1.81; H(l) -1.19 4.61 2.60; H(l) 2.77 -3.03 1.62"}, "notes": ["Some of the clean face's values are from a cell of another width."], "run_times": ["a search for a fragment's layers with the learned potential PET-MAD (220 atoms): 8,551 s on 16 vCPUs (AMD EPYC).", "anneals by molecular dynamics, and relaxations with a learned potential, and not DFT (150 atoms): 144 s on one shared H100.", "relaxations with a learned potential, and not DFT, 2 runs (150 to 156 atoms): 1 to 2 s each on one shared H100.", "rev-vdW-DF2 relaxation of a slab in our DFT code, 9 runs (150 to 156 atoms): 274 to 1,028 s each on 16 vCPUs (AMD EPYC, Intel Xeon).", "rev-vdW-DF2 single point on a slab in our DFT code, with a search for lower electronic states, 4 runs (150 to 156 atoms): 117 to 1,147 s each on 16 vCPUs (AMD EPYC, Intel Xeon).", "a search for a fragment's poses with the learned potential PET-MAD (126 atoms): 381 s on 16 vCPUs (AMD EPYC).", "a search for a fragment's poses among spectators with the learned potential PET-MAD (156 atoms): 1,072 s on 16 vCPUs (Intel Xeon).", "r²SCAN+rVV10 single point on a slab in our DFT code, with a search for lower electronic states, 2 runs (150 to 156 atoms): 335 to 418 s each on 16 vCPUs (AMD EPYC, Intel Xeon).", "optB88-vdW single point on a slab in our DFT code, with a search for lower electronic states, 2 runs (150 to 156 atoms): 105 to 198 s each on 16 vCPUs (AMD EPYC, Intel Xeon).", "RPBE single point on a slab in our DFT code, with a search for lower electronic states, 2 runs (150 to 156 atoms): 73 to 78 s each on 16 vCPUs (AMD EPYC).", "rev-vdW-DF2 force constants of an adsorbate by finite differences in our DFT code (156 atoms): 3,084 s on 16 vCPUs (Intel Xeon)."]}